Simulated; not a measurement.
{"formula": "Ho4B6O15", "space_group": "C2/c", "property": "relaxed structure and formation energy", "method": {"name": "r²SCAN", "program": "our DFT code", "known_error": "On compounds of trivalent lanthanides with 4f in the core in our tests, it missed measured volumes by 1.5% and five formation enthalpies by 0.1 eV per atom on average. Its competing phases and elements may have used any of our builds. Put on one zero, their energies agreed within 0.13 meV per atom in nine of ten, but about one magnetic run in fifty ended in another state."}, "notes": ["A learned potential took the relaxation's first steps, and DFT finished it. No distortion of lower symmetry was looked for, except any that an order of spins or orbitals brings, so the crystal may be unstable against one.", "The hull is built from a list of measured and predicted phases of these elements, in the same method. Most of those were relaxed by a learned potential and then loosely by DFT, which in a few left the potential's cell as it was.", "A label such as Ho1 counts that element's sites, in the structure's order.", "The measured crystal that matches it was made under high pressure, and may be only metastable at normal pressure.", "Our list of phases has no other structure of this formula, so none was compared.", "Ho is calculated as trivalent, with its 4f electrons held in the core, so their moment and levels are left out. Its PAW file is pslibrary's, regenerated with an added f projector that was set by agreement with VASP.", "Holding 4f in the core leaves false steps in formation energy from one lanthanide to the next. In our tests against measurement, and relative to La₂O₃, the sesquioxides in plain r²SCAN are bound too weakly by 0.4 eV for each Pr, 0.25 for Nd and 0.1 for Sm, and too strongly by up to 0.1 for Tb to Er and 0.2 for Tm. Gd's and Lu's, with 4f in the valence, are 0.15 and 0.2 too weak on that scale. The steps are smaller in alloys. The energy above the hull mostly cancels these steps. A frozen 4f shell overstates the lanthanides' contraction. In our r²SCAN tests against measured cells, insulators' volumes were typically 2% too large with Pr or Nd and 1 to 2% too small with Dy to Tm, against 0.5% too large with Y, La or Lu.", "The gap in r²SCAN is usually too narrow, but the 4f levels that are left out, above all Pr's and Tb's, can really lie inside a wide gap, and make the real one narrower still."], "structure": {"cell": {"a": 11.618, "b": 4.353, "c": 18.677, "beta": 96.58}, "sites": [["Ho", "8f", 0.1343, 0.2024, 0.0995], ["Ho", "8f", 0.1368, 0.2124, 0.3038], ["B", "8f", 0.0682, 0.2706, 0.6945], ["B", "8f", 0.0962, 0.2949, 0.9128], ["B", "8f", 0.169, 0.19, 0.4747], ["O", "4e", 0, 0.8693, 0.25], ["O", "8f", 0.0148, 0.1751, 0.621], ["O", "8f", 0.0653, 0.4025, 0.1971], ["O", "8f", 0.084, 0.3717, 0.43], ["O", "8f", 0.1279, 0.1222, 0.9795], ["O", "8f", 0.1819, 0.1308, 0.7039], ["O", "8f", 0.1794, 0.261, 0.861], ["O", "8f", 0.2096, 0.2968, 0.5499]], "relaxed_in": "r²SCAN", "before_relaxation": {"source": "a measured one from the Crystallography Open Database", "space_group": "C2/c", "cell": {"a": 11.641, "b": 4.367, "c": 18.825, "beta": 96.71}, "sites": [["Ho", "8f", 0.1322, 0.2081, 0.0984], ["Ho", "8f", 0.1376, 0.2127, 0.3035], ["B", "8f", 0.0678, 0.2743, 0.6944], ["B", "8f", 0.0973, 0.296, 0.9129], ["B", "8f", 0.1691, 0.1931, 0.4746], ["O", "4e", 0, 0.868, 0.25], ["O", "8f", 0.0138, 0.1756, 0.6211], ["O", "8f", 0.064, 0.4018, 0.197], ["O", "8f", 0.0848, 0.3735, 0.4305], ["O", "8f", 0.1275, 0.1199, 0.9791], ["O", "8f", 0.1811, 0.1312, 0.7037], ["O", "8f", 0.1808, 0.2609, 0.8612], ["O", "8f", 0.2097, 0.2958, 0.55]]}}, "values": {"formation_energy_eV_per_atom": -3.22, "energy_above_hull_meV_per_atom": 32, "band_gap_eV": 6.14, "gap_is_direct": false, "least_direct_gap_eV": 6.29, "density_g_per_cm3": 6.83, "volume_Å3_per_atom": 9.38, "magnetic_order_without_4f_moments": "none", "dimensions_of_bonding": 3, "is_polar": false, "nearest_neighbours_Å": {"B–O": 1.42, "Ho–O": 2.21}, "neighbours": {"Ho1 and Ho2": "8 O at 2.21 to 2.64 Å [more O from 2.91 Å]", "B1, B2 and B3": "4 O at 1.42 to 1.53 Å", "O1": "2 B at 1.50 Å (132° apart) and 2 Ho at 2.32 Å", "O2 and O5": "2 B at 1.45 to 1.50 Å (119 to 123° apart) and 1 Ho at 2.22 to 2.26 Å", "O3, O6 and O7": "1 B at 1.42 to 1.45 Å and 3 Ho at 2.21 to 2.55 Å", "O4": "2 B at 1.45 and 1.50 Å (125° apart) and 2 Ho at 2.60 and 2.64 Å", "O8": "2 B at 1.50 and 1.53 Å (86° apart) and 2 Ho at 2.56 Å"}, "shortest_distances_of_other_pairs_Å": {"Ho–B": 2.88, "Ho–Ho": 3.56}, "lowest_mixture_of_other_formulas": [{"formula": "HoBO3", "space_group": "Cmcm", "share_of_atoms": 0.6, "formation_energy_eV_per_atom": -3.413, "structure_is_from": "the Materials Project"}, {"formula": "HoB3O6", "space_group": "Pnma", "share_of_atoms": 0.4, "formation_energy_eV_per_atom": -3.01, "structure_is_from": "the Materials Project"}], "energy_above_that_mixture_meV_per_atom": 32}, "measured": ["Measured at an unlisted temperature: a = 11.641 Å, b = 4.367 Å, c = 18.825 Å and β = 96.71° (Huppertz, Zeitschrift für Naturforschung B 58, 278, 2003; COD 7209493). That crystal was made under high pressure. The relaxed volume is 1.3% smaller. In the measured cell, the relaxed fractional coordinates put every atom within 0.04 Å of its measured place."], "notes_on_the_results": {"notes": ["Through its 8 O, Ho1 shares edges with 3 Ho and 2 B, and corners with 3 Ho and 9 B. Through its 8 O, Ho2 shares a face with 1 Ho, edges with 3 Ho and 2 B, and corners with 5 Ho and 6 B. Through its 4 O, B1 shares edges with 2 Ho, and corners with 5 Ho and 2 B (B–O–B 123 to 132°). Through its 4 O, B2 shares an edge with 1 Ho, and corners with 5 Ho and 3 B (B–O–B 119 to 125°). Through its 4 O, B3 shares edges with 1 Ho and 1 B, and corners with 5 Ho and 2 B (B–O–B 119 to 125°).", "The formation energy is relative to hcp Ho (taken without spin, though weak 5d moments would lower that metal by about 20 meV per atom in r²SCAN with 4f frozen), α-rhombohedral B and O₂ molecules.", "The relaxed crystal is itself among the listed phases, one from the Materials Project, and the Materials Project or the COD lists a sample in its space group.", "No moments survive from a start with parallel spins.", "The band gap is indirect, from the zone-boundary point k = (1, 0, 0) to Γ. The least direct gap lies at Γ. Here k is in the reciprocal axes of the conventional cell."]}, "run_times": {"relaxation_and_ground_state": ["The learned potential PET-OMat, first guess at the structure, which DFT may not use (50 atoms): 12 s on 4 vCPUs (Intel Xeon).", "Our DFT code, r²SCAN single point, 2 runs (50 atoms): 13 s (24 k-points, spin-polarised) and 28 s (96 k-points) on 16 vCPUs (AMD EPYC).", "Our DFT code, r²SCAN relaxation (50 atoms, 24 k-points, 6 steps): 20 s on 16 vCPUs (AMD EPYC).", "Our DFT code, r²SCAN single point with band energies, 2 runs (50 atoms, 24 k-points): 11 s (bands at 10 k-points) and 20 s (bands at 47 k-points) on 16 vCPUs (AMD EPYC).", "Together these used 25 vCPU-minutes."]}}